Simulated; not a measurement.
{"formula": "NiTeO2", "space_group": "P1", "property": "altermagnetism and spin splitting", "method": {"name": "r²SCAN+U (U = 2.4 eV on Ni)", "program": "dft", "known_error": "Its classing of a given order agreed with a second analysis for all 137 antiferromagnets in our tests, so it is as sure as the calculated order and structure."}, "notes": ["The values leave out spin–orbit coupling.", "The remaining notes are on the crystal's structure and ground state.", "In our tests on oxides of divalent Mn or Ni, the gap in r²SCAN with a U was mostly too narrow, by up to 1.8 eV.", "r²SCAN+U can choose the wrong magnetic order, or give one to a crystal that really has none."], "structure": {"cell": {"a": 4.835, "b": 5.254, "c": 5.589, "alpha": 71.31, "beta": 82.61, "gamma": 83.16}, "sites": [["Ni", "1a", 0, 0, 0], ["Ni", "1a", 0.0991, 0.7383, 0.5515], ["Te", "1a", 0.3073, 0.4176, 0.0974], ["Te", "1a", 0.6526, 0.0532, 0.652], ["O", "1a", 0.0189, 0.6035, 0.2592], ["O", "1a", 0.089, 0.3988, 0.8409], ["O", "1a", 0.1999, 0.0575, 0.2625], ["O", "1a", 0.3121, 0.8461, 0.7969]], "relaxed_in": "r²SCAN+U (U = 2.4 eV on Ni)", "starting_structure": "a calculated one from the Alexandria database"}, "values": {"is_altermagnet": false, "largest_spin_moment_within_a_sphere_μB": 1.6}, "ground_state": {"method": "r²SCAN+U", "program": "dft", "energy_above_hull_meV_per_atom": 215, "magnetic_order": "antiferromagnetic"}, "notes_on_the_results": {"notes": ["In the calculated order, spins are parallel out to 3.02 Å, and opposed in all of the Ni1–Ni2 pairs at 3.19 Å and in all at 3.93 Å. An element's sites are numbered as they come in the structure. The real crystal's pattern can be another.", "It isn't an altermagnet, since a translation takes one spin's atoms to the other's, which makes the two spins' bands the same at every k-point. None of the orders that were searched is one."]}}